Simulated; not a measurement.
{"material": "amorphous B₀.₅La₀.₅O₀.₉₁N₀.₃₉ on GaN", "family": "amorphous insulators on GaN and silicon carbide", "design": {"channel": "GaN", "host": "B", "guest": "La", "share": 0.5, "nitrogen": 0.3}, "what": "one cell of amorphous B₀.₅La₀.₅O₀.₉₁N₀.₃₉", "formula": "La23B23N18O42", "method": "Quenched from the melt with the learned potential PET-MAD, which also gave the vibrations, and relaxed with its cell in r²SCAN (our DFT code). The gap with vibrations is from one snapshot, so its difference from the gap at rest is noisy. A gap is at Γ. It passes over one filled level for every 20 anions, and up to as many empty ones that are spread over fewer than ten atoms. The optical permittivity is from r²SCAN in VASP.", "check_against_measurements": {"summary": "Barriers for holes were compared with 18 photoemission values from three groups, mostly of simple oxides on GaN. A change of insulator within one group's values was 0.63 eV off, against 1.03 eV for predicting no change, but among the metal oxides alone it was hardly better than predicting no change. Barriers for electrons failed the same check (1.6 eV off, no better than no change), and oxynitrides, the interface's own dipole and the other properties are unchecked.", "properties": {"barrier for holes": {"bar": "missed, with an error in a change of 0.63 eV, where 0.5 was allowed and predicting no change gives 1.03", "least_change_taken_as_resolved": "0.65 eV"}}, "failed": {"barrier for electrons": "an error in a change of 1.63 eV, against a bar of 0.50 and 1.60 for predicting no change"}}, "known_limit": "Against 12 measured cases on GaN and SiC, ten of this method's conduction edges were within about 0.8 eV, as often high as low. MgO's was about 3 eV too low, and that of an oxide of Al and Ti 1.5 eV too high. So a change in the barrier for electrons between insulators was no better than predicting none.", "caveats": ["By our own rule, a cell is partly crystallised if its cations' strongest Bragg peak is over half a perfect crystal's. Glassy ones have 0.15 to 0.4 of it, and some lie between.", "The hybrid's gaps of these glasses can miss those of real films by about 2 eV either way. Silica's is 9.9 eV against a measured 8.9 (Afanas'ev and Stesmans, 2000), and MgO's barriers on GaN are 2.3 eV for holes and 0.1 for electrons, against a measured 1.2 and 2.8 (Supardan and colleagues, 2019)."], "quench_ps": 14.7, "partly_crystallised": false, "density_g_cm3": 4.677, "optical_permittivity_zz": 3.801, "gap_ev": {"r2scan": 3.608, "hse06": 4.574, "dielectric_dependent_pbe0": 5.425, "dielectric_dependent_pbe0_with_vibrations": 5.37}, "cations": {"B": {"anions_around": 2.783, "median_bond_angstrom": 1.401}, "La": {"anions_around": 6.957, "median_bond_angstrom": 2.519}}, "largest_force_left_ev_angstrom": 0.036, "structure_from_learned_potential": {"lattice_angstrom": [[11.591, 0.0, 0.0], [0.0, 11.591, 0.0], [0.0, 0.0, 11.591]], "sites_fractional": [["O", 0.0296, 0.9856, 0.3012], ["La", 0.2954, 0.1125, 0.458], ["La", 0.997, 0.1151, 0.6164], ["O", 0.5127, 0.8012, 0.4877], ["B", 0.4835, 0.2956, 0.5998], ["B", 0.61, 0.5251, 0.1027], ["B", 0.0648, 0.277, 0.4188], ["B", 0.8471, 0.0862, 0.8649], ["B", 0.65, 0.394, 0.4668], ["B", 0.2652, 0.0991, 0.9629], ["O", 0.6702, 0.2906, 0.9186], ["O", 0.7889, 0.7787, 0.2377], ["O", 0.9362, 0.8051, 0.041], ["La", 0.8223, 0.6413, 0.0558], ["O", 0.7051, 0.336, 0.3782], ["O", 0.3535, 0.9076, 0.5487], ["O", 0.3578, 0.3485, 0.1591], ["B", 0.8339, 0.7589, 0.5898], ["O", 0.7994, 0.0922, 0.5459], ["O", 0.6062, 0.644, 0.1083], ["O", 0.3458, 0.8128, 0.1041], ["N", 0.4063, 0.6256, 0.8575], ["O", 0.2815, 0.6253, 0.1519], ["B", 0.6533, 0.6034, 0.5686], ["La", 0.6052, 0.7444, 0.3035], ["N", 0.3696, 0.3053, 0.5513], ["O", 0.4875, 0.2354, 0.7053], ["O", 0.8459, 0.3245, 0.0257], ["N", 0.4831, 0.9994, 0.404], ["N", 0.6679, 0.5203, 0.4742], ["N", 0.5901, 0.3326, 0.5538], ["O", 0.9579, 0.5866, 0.1965], ["La", 0.7682, 0.9367, 0.1026], ["La", 0.8808, 0.4061, 0.264], ["La", 0.3192, 0.471, 0.001], ["La", 0.5947, 0.8268, 0.6766], ["O", 0.4707, 0.9023, 0.8107], ["N", 0.045, 0.3858, 0.4342], ["O", 0.8786, 0.6496, 0.852], ["La", 0.0244, 0.2235, 0.0458], ["O", 0.8797, 0.5522, 0.4234], ["B", 0.4506, 0.9076, 0.4761], ["La", 0.2515, 0.925, 0.7373], ["O", 0.5354, 0.4652, 0.0347], ["N", 0.7794, 0.4666, 0.8778], ["O", 0.1312, 0.6242, 0.4116], ["O", 0.0328, 0.9192, 0.6584], ["La", 0.4276, 0.0027, 0.1964], ["B", 0.0474, 0.8124, 0.6061], ["O", 0.2385, 0.9938, 0.2967], ["La", 0.5139, 0.7812, 0.9757], ["B", 0.3352, 0.3713, 0.4513], ["B", 0.8774, 0.5315, 0.8404], ["N", 0.288, 0.3052, 0.3537], ["O", 0.5265, 0.1013, 0.0416], ["B", 0.8144, 0.1383, 0.2447], ["La", 0.9187, 0.8525, 0.8417], ["O", 0.7948, 0.8311, 0.6739], ["B", 0.3401, 0.6028, 0.7677], ["N", 0.1247, 0.3657, 0.8921], ["N", 0.8903, 0.0607, 0.9661], ["La", 0.1376, 0.7619, 0.0424], ["La", 0.5714, 0.4381, 0.8023], ["O", 0.2105, 0.1012, 0.0586], ["N", 0.9909, 0.4824, 0.8038], ["N", 0.3161, 0.0972, 0.8616], ["La", 0.535, 0.0997, 0.8451], ["B", 0.771, 0.3573, 0.9392], ["O", 0.0455, 0.2955, 0.7028], ["O", 0.5774, 0.8747, 0.1582], ["B", 0.7514, 0.0704, 0.6532], ["O", 0.4558, 0.2058, 0.2698], ["O", 0.1556, 0.7648, 0.6073], ["B", 0.3407, 0.7233, 0.1853], ["B", 0.0104, 0.1032, 0.3223], ["La", 0.2734, 0.27, 0.7417], ["B", 0.3668, 0.2868, 0.2597], ["B", 0.1404, 0.9352, 0.2796], ["B", 0.0434, 0.3668, 0.7937], ["N", 0.9271, 0.1619, 0.2507], ["O", 0.7044, 0.8367, 0.9392], ["N", 0.823, 0.0924, 0.7528], ["La", 0.0471, 0.5483, 0.5721], ["B", 0.0825, 0.4865, 0.8971], ["O", 0.1329, 0.8239, 0.244], ["N", 0.9529, 0.7455, 0.559], ["La", 0.9657, 0.7358, 0.3289], ["N", 0.0724, 0.1596, 0.4128], ["N", 0.7045, 0.1156, 0.2355], ["O", 0.0587, 0.3574, 0.1757], ["O", 0.3938, 0.7319, 0.2901], ["B", 0.7767, 0.5826, 0.4635], ["La", 0.1839, 0.4729, 0.2775], ["O", 0.3322, 0.4896, 0.4434], ["O", 0.3996, 0.3655, 0.8656], ["O", 0.6986, 0.4718, 0.1608], ["La", 0.5907, 0.2728, 0.1195], ["O", 0.6394, 0.0325, 0.6598], ["O", 0.2011, 0.1006, 0.6375], ["La", 0.6292, 0.147, 0.4396], ["La", 0.3097, 0.6893, 0.4842], ["O", 0.1237, 0.5713, 0.9622], ["O", 0.1261, 0.8553, 0.8745], ["O", 0.2771, 0.5745, 0.6807], ["O", 0.5903, 0.6089, 0.6639], ["N", 0.7465, 0.6871, 0.5291]]}, "structure_after_r2scan": {"lattice_angstrom": [[11.43, -0.214, -0.177], [-0.214, 11.519, 0.141], [-0.177, 0.141, 11.786]], "sites_fractional": [["O", 0.0265, 0.9742, 0.3159], ["La", 0.3025, 0.1141, 0.4579], ["La", 0.9998, 0.1132, 0.6135], ["O", 0.5122, 0.7975, 0.4959], ["B", 0.4944, 0.2962, 0.5986], ["B", 0.5992, 0.5313, 0.1072], ["B", 0.0621, 0.2736, 0.4156], ["B", 0.8484, 0.0899, 0.8611], ["B", 0.6511, 0.3834, 0.4512], ["B", 0.2751, 0.1107, 0.9579], ["O", 0.6723, 0.2928, 0.9254], ["O", 0.7831, 0.7867, 0.2418], ["O", 0.929, 0.819, 0.0422], ["La", 0.8071, 0.6513, 0.0518], ["O", 0.7125, 0.3358, 0.3643], ["O", 0.3666, 0.9122, 0.5615], ["O", 0.3771, 0.3588, 0.1686], ["B", 0.8301, 0.7478, 0.5888], ["O", 0.7985, 0.0727, 0.5471], ["O", 0.5813, 0.6462, 0.1252], ["O", 0.3325, 0.8176, 0.107], ["N", 0.4076, 0.6318, 0.8418], ["O", 0.2799, 0.6232, 0.1486], ["B", 0.6484, 0.593, 0.5578], ["La", 0.5973, 0.7524, 0.308], ["N", 0.3747, 0.3114, 0.5611], ["O", 0.5089, 0.2588, 0.713], ["O", 0.8422, 0.3301, 0.046], ["N", 0.4835, 0.9917, 0.4001], ["N", 0.6606, 0.5113, 0.4644], ["N", 0.5923, 0.3084, 0.5283], ["O", 0.9549, 0.5997, 0.1862], ["La", 0.7642, 0.9416, 0.1006], ["La", 0.8827, 0.4117, 0.251], ["La", 0.3165, 0.4655, 0.005], ["La", 0.5845, 0.8147, 0.6903], ["O", 0.4669, 0.9047, 0.8179], ["N", 0.0445, 0.3833, 0.4255], ["O", 0.8974, 0.6548, 0.8664], ["La", 0.0311, 0.2269, 0.0491], ["O", 0.8737, 0.5496, 0.4131], ["B", 0.4558, 0.9061, 0.4827], ["La", 0.2521, 0.9268, 0.7416], ["O", 0.536, 0.4737, 0.0243], ["N", 0.7856, 0.474, 0.8935], ["O", 0.132, 0.6225, 0.4153], ["O", 0.033, 0.9146, 0.6603], ["La", 0.4201, 0.0044, 0.1941], ["B", 0.0472, 0.8078, 0.6093], ["O", 0.2336, 0.002, 0.2946], ["La", 0.4971, 0.7831, 0.9822], ["B", 0.3467, 0.3759, 0.4584], ["B", 0.8849, 0.5369, 0.8497], ["N", 0.307, 0.31, 0.3592], ["O", 0.5232, 0.1054, 0.0377], ["B", 0.8231, 0.138, 0.2364], ["La", 0.9184, 0.86, 0.8403], ["O", 0.7891, 0.8091, 0.6765], ["B", 0.331, 0.5949, 0.763], ["N", 0.1196, 0.3606, 0.8868], ["N", 0.8853, 0.0727, 0.9662], ["La", 0.1211, 0.7512, 0.0447], ["La", 0.5696, 0.4468, 0.8136], ["O", 0.2287, 0.1198, 0.0547], ["N", 0.9881, 0.4838, 0.7995], ["N", 0.3174, 0.1029, 0.8559], ["La", 0.5393, 0.1053, 0.8449], ["B", 0.773, 0.3629, 0.9529], ["O", 0.0415, 0.3052, 0.6923], ["O", 0.5705, 0.88, 0.1576], ["B", 0.7513, 0.0562, 0.6532], ["O", 0.4607, 0.2024, 0.2726], ["O", 0.1582, 0.7655, 0.6096], ["B", 0.3311, 0.726, 0.1877], ["B", 0.0135, 0.0945, 0.3255], ["La", 0.2735, 0.2786, 0.737], ["B", 0.381, 0.2916, 0.2662], ["B", 0.1368, 0.9335, 0.2812], ["B", 0.0381, 0.3678, 0.7875], ["N", 0.9393, 0.1528, 0.2427], ["O", 0.6938, 0.8204, 0.9441], ["N", 0.8303, 0.0803, 0.7491], ["La", 0.0395, 0.5388, 0.5685], ["B", 0.0851, 0.4832, 0.8899], ["O", 0.1298, 0.8245, 0.241], ["N", 0.951, 0.7394, 0.5608], ["La", 0.9608, 0.7381, 0.3308], ["N", 0.0734, 0.1555, 0.415], ["N", 0.71, 0.1176, 0.2262], ["O", 0.0735, 0.3686, 0.1668], ["O", 0.38, 0.736, 0.2942], ["B", 0.7706, 0.5769, 0.4538], ["La", 0.1956, 0.4765, 0.2856], ["O", 0.3419, 0.4953, 0.4511], ["O", 0.393, 0.3692, 0.8691], ["O", 0.6933, 0.481, 0.1607], ["La", 0.5936, 0.2748, 0.1192], ["O", 0.6368, 0.0202, 0.6657], ["O", 0.2053, 0.103, 0.6337], ["La", 0.6395, 0.137, 0.4254], ["La", 0.3091, 0.69, 0.4927], ["O", 0.1346, 0.5677, 0.9513], ["O", 0.125, 0.8591, 0.8816], ["O", 0.2608, 0.5533, 0.6846], ["O", 0.5896, 0.5939, 0.6537], ["N", 0.7434, 0.6789, 0.5202]]}, "run_times": ["r²SCAN and HSE06 on the channel's crystal in our DFT code (4 atoms): 11 s on 16 vCPUs (Intel Xeon).", "melt, quench and vibrations of the glass with PET-MAD, 6 runs (106 atoms): 2,447 to 2,637 s each on 4 vCPUs (AMD EPYC).", "r²SCAN relaxation of the glass in our DFT code, 6 runs (106 atoms): 281 to 1,489 s each on 16 vCPUs (AMD EPYC, Intel Xeon).", "levels of the glass in our DFT code, once with HSE06 and twice with dielectric-dependent PBE0, 6 runs (106 atoms): 204 to 820 s each on 16 vCPUs (AMD EPYC, Intel Xeon).", "melt and quench of the insulator on the channel with PET-MAD, 10 runs (291 atoms): 855 to 1,903 s each on 16 vCPUs (AMD EPYC, Intel Xeon).", "r²SCAN relaxation of the stack in our DFT code, 10 runs (381 atoms): 616 to 1,017 s each on 16 vCPUs (AMD EPYC, Intel Xeon)."]}